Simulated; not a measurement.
{"material": "amorphous Al₂Ba₂O₅ on monolayer MoS₂", "family": "amorphous insulators on monolayer channels", "design": {"channel": "MoS2", "host": "Al", "guest": "Ba", "share": 0.5, "nitrogen": 0}, "what": "one periodic stack of amorphous Al₂Ba₂O₅ and monolayer MoS₂, with two interfaces", "formula": "Al26Ba26Mo12H8O69S24", "method": "A stack is periodic, with one perfect trigonal prismatic sheet of 12 formula units between the two faces of a film of the insulator. The film was melted and quenched alone by the learned potential PET-MAD, with every mass set to 25 u, and four hydrogens on each face, which extra anions balance (two H₂O in an oxide). Restraints kept it within 21 Å, the anions apart, and each hydrogen on an anion near its face. That potential, with D3's dispersion, laid the sheet on the film and set the stack's height. Then r²SCAN+rVV10 relaxed its atoms for up to about eight steps at Γ, and r²SCAN at one other k-point lined up the sheet and the film's middle by the potentials at their atoms. The insulator's edges are medians over 6 cells of the glass alone, which PET-MAD quenched and r²SCAN relaxed. They are from PBE0 with 1/ε∞ of exact exchange, in one snapshot of PET-MAD's zero-point and 300 K vibrations. The sheet is cut from the 2H crystal, as r²SCAN+rVV10 relaxes that. Its edges are the free sheet's in HSE06, each moved as spin–orbit coupling moves r²SCAN's. The code is our DFT code, but for the crystal, the spin–orbit shifts and the glass's ε∞, which are VASP's.", "check_against_measurements": {"summary": "This method failed its check, against 20 barriers for holes by photoemission on MoS₂ and WS₂ of one or more layers. A change of insulator was 1.31 eV off (root mean square), where 0.5 was allowed and predicting no change gives 1.28. The values were 1.0 eV off, and the worst, one each of TiO₂ and ZnO, 2.5 eV. Three changes of channel on silica were 0.95 eV off, against 0.57. Six conduction edges by internal photoemission were from 0.4 eV too low to 1.4 eV too high. These figures are from before hydrogen was tethered to the anions in the melt. The channel's gap, which the barrier for electrons subtracts, is unchecked, as are the density, the permittivity and the bonds.", "properties": {}}, "caveats": ["The barriers rest on the dipoles of the film's faces, which the potential and the assumed amount of hydrogen set, and the standard errors leave that out. The potential feels no long-range field, and nothing keeps a film unpolarised. So a stack's barriers are for the film's middle, between faces whose own can differ by 2 eV. An insulator that is grown on a sheet may meet it quite differently, and its screening of the sheet's gap isn't included.", "A stack has a gap if r²SCAN gives it over 0.3 eV at its one k-point. The others are averaged in, and the mean is unsound if they are the majority.", "By our own rule, a cell is partly crystallised if its cations' strongest Bragg peak is over half a perfect crystal's. Glassy ones have 0.15 to 0.4 of it, and some lie between.", "The hybrid's gaps of these glasses can miss those of real films by about 2 eV either way. Silica's is 9.9 eV against a measured 8.9 (Afanas'ev and Stesmans, 2000).", "The quick quench leaves defects in some films, such as molecules of water, or silicon with under four anions."], "against_photoemission": "This very pair wasn't compared. In the check's Al₂O₃ on monolayer MoS₂, the insulator's conduction edge over the channel's valence edge is 0.31 eV above one group's measured value, and the barrier for holes is 0.61 eV below one group's measured value. In the check's Al₂O₃ on multilayer MoS₂, the barrier for holes is within 0.1 eV of the median of 2 series of measurements (whose values span 0.0 eV). In the check's Al₀.₅₇Hf₀.₄₃O₁.₇₂ on multilayer MoS₂, the barrier for holes is 0.18 eV below one group's measured value. In the check's Al₀.₇₁Hf₀.₂₉O₁.₆₅ on multilayer MoS₂, the barrier for holes is 0.25 eV below one group's measured value. This design may miss by another amount.", "this_stack": {"electron_barrier_ev": null, "hole_barrier_ev": null, "r2scan_gap_at_one_k_point_ev": 0.091}, "mean_of_all_stacks": {"electron_barrier_ev": null, "hole_barrier_ev": null, "percent_with_a_gap": 31.25}, "partly_crystallised": false, "strongest_bragg_peak_of_the_cations": 0.157, "closest_pair_across_without_hydrogen": {"atoms": "S–O", "angstrom": 3.08}, "hydrogens_on_no_anion": 0, "oxygens_with_two_or_more_hydrogens": 0, "quench_ps": 14.4, "structure_from_learned_potential": {"lattice_angstrom": [[11.0, 0.0, 0.0], [-5.5, 9.526, 0.0], [0.0, 0.0, 27.718]], "sites_fractional": [["Mo", 0.1417, 0.6564, 0.0625], ["S", 0.81, 0.3259, 0.005], ["S", 0.809, 0.3245, 0.1175], ["Mo", 0.308, 0.991, 0.0614], ["S", 0.9758, 0.6577, 0.0066], ["S", 0.9746, 0.6572, 0.1181], ["Mo", 0.1422, 0.1582, 0.0615], ["S", 0.8088, 0.8237, 0.005], ["S", 0.8075, 0.8251, 0.1174], ["Mo", 0.3082, 0.4919, 0.0617], ["S", 0.9757, 0.1588, 0.0056], ["S", 0.9748, 0.1581, 0.1168], ["Mo", 0.4756, 0.8229, 0.0611], ["S", 0.1421, 0.4922, 0.0057], ["S", 0.1417, 0.4904, 0.1181], ["Mo", 0.4752, 0.3253, 0.0611], ["S", 0.1416, 0.9911, 0.0056], ["S", 0.1431, 0.9931, 0.1177], ["Mo", 0.6415, 0.658, 0.0613], ["S", 0.3076, 0.3252, 0.0058], ["S", 0.3086, 0.3252, 0.1174], ["Mo", 0.8089, 0.9903, 0.0606], ["S", 0.4749, 0.6569, 0.0052], ["S", 0.4758, 0.6582, 0.1176], ["Mo", 0.6427, 0.1585, 0.0606], ["S", 0.3065, 0.8223, 0.0065], ["S", 0.3099, 0.825, 0.1175], ["Mo", 0.808, 0.4906, 0.0617], ["S", 0.4747, 0.1577, 0.0048], ["S", 0.4751, 0.1591, 0.1164], ["Mo", 0.9752, 0.8251, 0.062], ["S", 0.6424, 0.4917, 0.0054], ["S", 0.6413, 0.4915, 0.1173], ["Mo", 0.9762, 0.326, 0.0615], ["S", 0.642, 0.9905, 0.0047], ["S", 0.6432, 0.9907, 0.1154], ["Al", 0.7401, 0.4306, 0.6267], ["O", 0.3715, 0.9544, 0.3279], ["O", 0.1722, 0.0222, 0.875], ["Ba", 0.5555, 0.5138, 0.7154], ["Ba", 0.9934, 0.6108, 0.7278], ["O", 0.1838, 0.5316, 0.2435], ["Al", 0.8187, 0.5032, 0.8363], ["Al", 0.528, 0.7807, 0.6551], ["O", 0.9456, 0.5742, 0.2696], ["O", 0.4923, 0.6455, 0.4626], ["Ba", 0.1747, 0.0634, 0.5443], ["Ba", 0.1272, 0.6281, 0.6149], ["Al", 0.2838, 0.5622, 0.7267], ["O", 0.4899, 0.7925, 0.3778], ["O", 0.1684, 0.5895, 0.332], ["O", 0.1182, 0.1496, 0.7994], ["Al", 0.4215, 0.0333, 0.4608], ["O", 0.7142, 0.0851, 0.7762], ["O", 0.9492, 0.9143, 0.6259], ["O", 0.9412, 0.8026, 0.3237], ["O", 0.3102, 0.0441, 0.7856], ["O", 0.962, 0.0506, 0.2438], ["O", 0.432, 0.3786, 0.8903], ["O", 0.3643, 0.4971, 0.3076], ["Ba", 0.4297, 0.5661, 0.5563], ["O", 0.9892, 0.9812, 0.427], ["O", 0.8513, 0.4097, 0.6658], ["O", 0.0398, 0.2592, 0.6046], ["O", 0.8296, 0.6173, 0.6211], ["O", 0.5615, 0.0907, 0.4199], ["O", 0.6988, 0.9394, 0.4486], ["Ba", 0.268, 0.4501, 0.3961], ["O", 0.0707, 0.2096, 0.7043], ["O", 0.8046, 0.2439, 0.4786], ["Ba", 0.0364, 0.3308, 0.5147], ["Al", 0.5665, 0.3166, 0.5301], ["Ba", 0.6275, 0.657, 0.3324], ["O", 0.003, 0.3324, 0.789], ["Ba", 0.8144, 0.0045, 0.5857], ["Ba", 0.4622, 0.1659, 0.8612], ["O", 0.2256, 0.6281, 0.7738], ["O", 0.9997, 0.5702, 0.829], ["Ba", 0.6945, 0.3823, 0.2421], ["O", 0.1581, 0.4811, 0.6818], ["Ba", 0.8822, 0.6666, 0.5277], ["O", 0.4013, 0.7332, 0.6102], ["O", 0.8314, 0.1029, 0.857], ["Ba", 0.8205, 0.1862, 0.6926], ["Al", 0.832, 0.883, 0.4582], ["O", 0.7322, 0.8227, 0.8009], ["Ba", 0.3148, 0.9297, 0.24], ["Ba", 0.4119, 0.9055, 0.7472], ["O", 0.6086, 0.9654, 0.6583], ["Ba", 0.8082, 0.429, 0.4201], ["O", 0.8437, 0.199, 0.3856], ["O", 0.1997, 0.4793, 0.8648], ["O", 0.7008, 0.3149, 0.3305], ["Al", 0.8264, 0.2242, 0.816], ["Al", 0.7294, 0.1159, 0.4348], ["O", 0.5253, 0.464, 0.395], ["Al", 0.9103, 0.7143, 0.269], ["O", 0.6267, 0.4581, 0.4876], ["Ba", 0.9429, 0.0365, 0.3408], ["Al", 0.1507, 0.3289, 0.6549], ["Al", 0.1651, 0.1196, 0.4287], ["O", 0.7616, 0.709, 0.4372], ["Ba", 0.6937, 0.9298, 0.2282], ["Ba", 0.4393, 0.2106, 0.3536], ["Al", 0.8182, 0.7549, 0.6489], ["O", 0.4531, 0.6907, 0.7102], ["Al", 0.2051, 0.7184, 0.4964], ["O", 0.3284, 0.3792, 0.6473], ["O", 0.0357, 0.8395, 0.2258], ["O", 0.9367, 0.3098, 0.2912], ["Al", 0.5, 0.9049, 0.3306], ["O", 0.8322, 0.744, 0.7127], ["Ba", 0.1019, 0.216, 0.8883], ["Al", 0.8363, 0.7607, 0.7772], ["O", 0.6765, 0.0315, 0.3127], ["Al", 0.7099, 0.9596, 0.8198], ["Al", 0.1261, 0.2771, 0.7623], ["O", 0.2147, 0.5832, 0.526], ["O", 0.3838, 0.2108, 0.2488], ["O", 0.7145, 0.3665, 0.5674], ["O", 0.4348, 0.3299, 0.5624], ["O", 0.8701, 0.8931, 0.5193], ["O", 0.3053, 0.1084, 0.627], ["O", 0.1935, 0.1931, 0.37], ["O", 0.2061, 0.8072, 0.6837], ["Al", 0.5937, 0.5629, 0.447], ["Al", 0.0424, 0.4948, 0.2843], ["O", 0.5316, 0.8604, 0.8383], ["Ba", 0.192, 0.3008, 0.247], ["O", 0.2964, 0.4284, 0.7593], ["O", 0.5867, 0.0932, 0.2141], ["Ba", 0.1083, 0.7765, 0.8933], ["Al", 0.7837, 0.2147, 0.328], ["Al", 0.114, 0.5068, 0.8182], ["O", 0.2769, 0.0425, 0.4358], ["O", 0.4505, 0.7845, 0.2794], ["O", 0.3813, 0.8464, 0.468], ["Al", 0.4097, 0.2895, 0.6239], ["O", 0.1849, 0.2418, 0.4726], ["O", 0.8187, 0.5721, 0.8943], ["Ba", 0.4252, 0.9781, 0.5974], ["O", 0.7337, 0.6388, 0.2526], ["O", 0.7457, 0.3209, 0.8314], ["O", 0.0606, 0.6388, 0.4555], ["O", 0.7567, 0.5766, 0.7927], ["O", 0.015, 0.8498, 0.7917], ["Al", 0.152, 0.0132, 0.8119], ["Ba", 0.4523, 0.5878, 0.8388], ["O", 0.5719, 0.3582, 0.6538], ["O", 0.4734, 0.1342, 0.5137], ["Ba", 0.1316, 0.9957, 0.6949], ["Ba", 0.1325, 0.7976, 0.3775], ["O", 0.1744, 0.8199, 0.5394], ["Al", 0.5118, 0.8066, 0.4401], ["Al", 0.3086, 0.6138, 0.2909], ["O", 0.6495, 0.7298, 0.6357], ["O", 0.3874, 0.92, 0.8983], ["H", 0.5935, 0.111, 0.1801], ["H", 0.0111, 0.8049, 0.1933], ["H", 0.9895, 0.9826, 0.234], ["H", 0.4019, 0.2152, 0.2146], ["H", 0.4806, 0.8883, 0.8617], ["H", 0.431, 0.9083, 0.9265], ["H", 0.7334, 0.553, 0.9099], ["H", 0.4379, 0.391, 0.9247]]}, "structure_after_r2scan": {"lattice_angstrom": [[11.0, 0.0, 0.0], [-5.5, 9.526, 0.0], [0.0, 0.0, 27.718]], "sites_fractional": [["Mo", 0.1037, 0.635, 0.0604], ["S", 0.7715, 0.304, 0.0026], ["S", 0.7707, 0.3025, 0.1152], ["Mo", 0.2707, 0.9695, 0.0588], ["S", 0.9387, 0.6364, 0.0038], ["S", 0.9366, 0.6355, 0.1163], ["Mo", 0.1041, 0.1362, 0.0591], ["S", 0.7716, 0.8015, 0.0026], ["S", 0.7709, 0.8033, 0.1156], ["Mo", 0.2704, 0.4701, 0.0596], ["S", 0.9381, 0.137, 0.0026], ["S", 0.937, 0.1357, 0.1152], ["Mo", 0.4371, 0.8017, 0.0586], ["S", 0.1044, 0.4703, 0.0031], ["S", 0.1036, 0.4681, 0.1163], ["Mo", 0.4378, 0.3033, 0.0591], ["S", 0.1035, 0.9689, 0.0028], ["S", 0.1055, 0.9711, 0.1153], ["Mo", 0.6042, 0.6364, 0.0593], ["S", 0.271, 0.3039, 0.0033], ["S", 0.2707, 0.3028, 0.1157], ["Mo", 0.7717, 0.9689, 0.0583], ["S", 0.4372, 0.635, 0.0026], ["S", 0.4377, 0.6368, 0.1157], ["Mo", 0.6041, 0.1365, 0.0585], ["S", 0.2683, 0.8003, 0.0036], ["S", 0.2721, 0.8036, 0.1158], ["Mo", 0.7709, 0.4696, 0.0594], ["S", 0.437, 0.1365, 0.0022], ["S", 0.4369, 0.1364, 0.1147], ["Mo", 0.938, 0.803, 0.0597], ["S", 0.6052, 0.4703, 0.0031], ["S", 0.6039, 0.4695, 0.1157], ["Mo", 0.9378, 0.3033, 0.0591], ["S", 0.6044, 0.9692, 0.0022], ["S", 0.6047, 0.9682, 0.1136], ["Al", 0.7519, 0.4383, 0.6279], ["O", 0.3798, 0.9586, 0.3292], ["O", 0.1859, 0.0333, 0.8767], ["Ba", 0.5686, 0.5202, 0.716], ["Ba", 0.0039, 0.617, 0.7274], ["O", 0.1952, 0.5291, 0.2429], ["Al", 0.8265, 0.5071, 0.836], ["Al", 0.54, 0.7889, 0.6568], ["O", 0.9545, 0.5737, 0.263], ["O", 0.5027, 0.651, 0.4629], ["Ba", 0.188, 0.07, 0.5431], ["Ba", 0.1407, 0.6291, 0.6139], ["Al", 0.2971, 0.5716, 0.7283], ["O", 0.5034, 0.7995, 0.3779], ["O", 0.1741, 0.5972, 0.3295], ["O", 0.1308, 0.1581, 0.8004], ["Al", 0.4343, 0.0409, 0.4615], ["O", 0.7305, 0.0917, 0.7766], ["O", 0.9594, 0.9238, 0.6275], ["O", 0.9525, 0.7988, 0.3223], ["O", 0.3246, 0.0523, 0.7883], ["O", 0.9616, 0.0472, 0.2445], ["O", 0.44, 0.3856, 0.8895], ["O", 0.3754, 0.5067, 0.3105], ["Ba", 0.4467, 0.5763, 0.5576], ["O", 0.0008, 0.9836, 0.4272], ["O", 0.8642, 0.4167, 0.6665], ["O", 0.0534, 0.2704, 0.6061], ["O", 0.8409, 0.6255, 0.6239], ["O", 0.5754, 0.1012, 0.4209], ["O", 0.7106, 0.9454, 0.4492], ["Ba", 0.2801, 0.4564, 0.3987], ["O", 0.0878, 0.2184, 0.7052], ["O", 0.8197, 0.2499, 0.4791], ["Ba", 0.0517, 0.3366, 0.5156], ["Al", 0.5783, 0.3248, 0.5308], ["Ba", 0.6362, 0.659, 0.3327], ["O", 0.0172, 0.3407, 0.7904], ["Ba", 0.8247, 0.0112, 0.5861], ["Ba", 0.4732, 0.1708, 0.8631], ["O", 0.2379, 0.6382, 0.775], ["O", 0.0076, 0.5751, 0.8292], ["Ba", 0.6989, 0.3802, 0.2439], ["O", 0.1711, 0.4895, 0.6836], ["Ba", 0.8949, 0.6731, 0.5297], ["O", 0.4132, 0.7406, 0.6118], ["O", 0.8434, 0.1133, 0.8589], ["Ba", 0.8359, 0.1926, 0.6921], ["Al", 0.8435, 0.8886, 0.4591], ["O", 0.7454, 0.8299, 0.8047], ["Ba", 0.3141, 0.9299, 0.2439], ["Ba", 0.4318, 0.9197, 0.7468], ["O", 0.6178, 0.9731, 0.6605], ["Ba", 0.8211, 0.4366, 0.4216], ["O", 0.854, 0.2003, 0.3853], ["O", 0.2109, 0.493, 0.867], ["O", 0.7143, 0.3229, 0.3311], ["Al", 0.8392, 0.2323, 0.8163], ["Al", 0.742, 0.122, 0.4354], ["O", 0.5357, 0.4699, 0.3954], ["Al", 0.917, 0.7119, 0.2672], ["O", 0.6396, 0.4657, 0.4881], ["Ba", 0.9406, 0.0263, 0.3424], ["Al", 0.1657, 0.3387, 0.656], ["Al", 0.1754, 0.1246, 0.4268], ["O", 0.7725, 0.7156, 0.4372], ["Ba", 0.6972, 0.939, 0.2284], ["Ba", 0.4529, 0.2155, 0.3566], ["Al", 0.8305, 0.7644, 0.6508], ["O", 0.4665, 0.7005, 0.7123], ["Al", 0.2187, 0.7245, 0.4972], ["O", 0.3434, 0.3903, 0.648], ["O", 0.0378, 0.8407, 0.2236], ["O", 0.9453, 0.3126, 0.2905], ["Al", 0.5085, 0.9094, 0.3309], ["O", 0.8483, 0.757, 0.7147], ["Ba", 0.1152, 0.2278, 0.888], ["Al", 0.8493, 0.7691, 0.7792], ["O", 0.6831, 0.0382, 0.3116], ["Al", 0.7242, 0.9693, 0.8214], ["Al", 0.14, 0.2862, 0.7632], ["O", 0.2302, 0.5898, 0.5267], ["O", 0.3904, 0.2104, 0.2509], ["O", 0.7272, 0.3786, 0.568], ["O", 0.4457, 0.3375, 0.5627], ["O", 0.8833, 0.9004, 0.5199], ["O", 0.3145, 0.116, 0.6272], ["O", 0.1985, 0.1929, 0.3669], ["O", 0.2227, 0.8186, 0.6827], ["Al", 0.6052, 0.569, 0.4474], ["Al", 0.0512, 0.4974, 0.2818], ["O", 0.5443, 0.8741, 0.8397], ["Ba", 0.1973, 0.2941, 0.26], ["O", 0.3097, 0.4383, 0.7614], ["O", 0.5815, 0.0922, 0.2111], ["Ba", 0.1153, 0.7838, 0.8902], ["Al", 0.795, 0.2205, 0.3285], ["Al", 0.1257, 0.5162, 0.8191], ["O", 0.2899, 0.0506, 0.4359], ["O", 0.4574, 0.7907, 0.2789], ["O", 0.3936, 0.8533, 0.4682], ["Al", 0.4207, 0.2969, 0.6242], ["O", 0.1977, 0.2499, 0.4697], ["O", 0.8212, 0.5703, 0.8949], ["Ba", 0.4364, 0.9855, 0.5985], ["O", 0.7393, 0.6359, 0.2516], ["O", 0.7537, 0.3251, 0.831], ["O", 0.0731, 0.6438, 0.4568], ["O", 0.7676, 0.5842, 0.7931], ["O", 0.0274, 0.8564, 0.7958], ["Al", 0.1657, 0.0229, 0.8134], ["Ba", 0.4635, 0.6011, 0.839], ["O", 0.5826, 0.3631, 0.6543], ["O", 0.4853, 0.1418, 0.5145], ["Ba", 0.1428, 0.0038, 0.695], ["Ba", 0.1417, 0.8024, 0.3796], ["O", 0.1878, 0.8245, 0.5406], ["Al", 0.5238, 0.8126, 0.4405], ["Al", 0.3171, 0.6186, 0.2906], ["O", 0.6614, 0.738, 0.6375], ["O", 0.3949, 0.9263, 0.9043], ["H", 0.5792, 0.1161, 0.1779], ["H", 0.0082, 0.8055, 0.1915], ["H", 0.9903, 0.9799, 0.2347], ["H", 0.4056, 0.2172, 0.2165], ["H", 0.494, 0.9014, 0.8627], ["H", 0.444, 0.9017, 0.9275], ["H", 0.7329, 0.5591, 0.9052], ["H", 0.4581, 0.4026, 0.9236]]}, "definitions": "The barrier for holes is the channel's valence edge less the insulator's, and that for electrons is the insulator's conduction edge less the channel's. By our own rule, the glass's valence edge passes over one filled level for every 20 anions, which in oxides usually puts it 0.2 to 0.7 eV under the highest, and with nitrogen can put it further. Its conduction edge passes over up to as many empty levels that are spread over fewer than ten atoms.", "notes_on_the_results": {"why_null": "Most of this design's stacks have no gap, so charge can cross their interfaces and pin the line-up. The mean barriers are left null, as are those of each stack with no gap."}, "run_times": ["r²SCAN and HSE06 on the channel in our DFT code, 2 runs (3 to 12 atoms): 8 to 30 s each on 16 vCPUs (AMD EPYC, Intel Xeon).", "melt, quench and vibrations of the glass with PET-MAD, 6 runs (108 atoms): 2,791 to 3,076 s each on 4 vCPUs (AMD EPYC).", "r²SCAN relaxation of the glass in our DFT code, 6 runs (108 atoms): 156 to 1,293 s each on 16 vCPUs (AMD EPYC, Intel Xeon).", "levels of the glass in our DFT code, once with HSE06 and twice with dielectric-dependent PBE0, 6 runs (108 atoms): 213 to 535 s each on 16 vCPUs (AMD EPYC, Intel Xeon).", "melt and quench of the film with PET-MAD, 16 runs (129 atoms): 1,445 to 2,740 s each on 4 vCPUs (AMD EPYC, Intel Xeon).", "relaxation of the sheet on the film with PET-MAD and D3, 16 runs (165 atoms): 342 to 574 s each on 4 vCPUs (AMD EPYC).", "r²SCAN+rVV10 relaxation of the stack in our DFT code, 16 runs (165 atoms): 87 to 425 s each on 16 vCPUs (AMD EPYC, Intel Xeon)."]}